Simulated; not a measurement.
{"formula": "Cu3TaS4", "space_group": "P-43m", "property": "point defect", "of": {"defect": "W on Ta's site"}, "method": {"name": "DD-RSH-CAM supercell at one k-point, with the atoms held where r²SCAN left them after a search in PBEsol, and corrected for its size", "program": "VASP 6.6.1, with our DFT code for the band gap and the permittivities, and pydefect 0.10.1 for the correction", "known_error": "Seventeen donors' levels were 0.19 eV from measured ones on average, but the six deeper than 0.1 eV were 0.4 off and the worst 1.7."}, "notes": ["Charges from +1 to −1 were calculated, in a supercell of 48 atoms whose images lie 9.5 Å apart. There, at one mean-value k-point, away from Γ, VASP relaxed eleven defect structures with PBEsol, and then, with r²SCAN, the best at each charge that the defect held. A relaxation stops, often at its first step in the second functional, once it is predicted to gain under 4 meV more in the first or 8 meV in the second, and that gain is counted. One that runs out of steps may have up to 50 meV left. The size correction (after Kumagai and Oba) uses a static permittivity of 6.1.", "Where W has a partly filled d or f shell, its levels are less sure, since its structures and spins come from semilocal functionals, and a hybrid too can misplace such a shell.", "Each charge's spin was chosen at a k-point that splits degenerate levels, and in PBEsol unless another came close there, so a higher one may be the true one. Only the nearest neighbours are listed, so longer bonds may be left out.", "Spin–orbit coupling is left out, though it is strong in the 5d shell of W, so any level or spin that involves that shell is less sure.", "The remaining notes are on the crystal's structure and ground state.", "r²SCAN puts Cu's and Ag's filled d levels too high, so such a compound's gap is typically 0.6 to 1.1 eV too narrow, and can close."], "values": {"host_band_gap_eV": 3.6, "stable_charges": [1, 0, -1], "transition_levels": [{"charges": "+1/0", "above_valence_band_eV": 1.94, "below_conduction_band_eV": 1.66}, {"charges": "0/-1", "above_valence_band_eV": 2.97, "below_conduction_band_eV": 0.63}]}, "structure": {"cell": {"a": 5.493}, "sites": [["Cu", "3c", 0, 0.5, 0.5], ["Ta", "1b", 0.5, 0.5, 0.5], ["S", "4e", 0.2576, 0.2576, 0.2576]], "relaxed_in": "r²SCAN", "starting_structure": "a calculated one from the Materials Project"}, "ground_state": {"method": "r²SCAN", "program": "our DFT code", "energy_above_hull_meV_per_atom": 0, "magnetic_order": "none"}, "notes_on_the_results": {"notes": ["VASP then ran DD-RSH-CAM on three of the defect's structures and on the perfect cell, with the atoms held. Those are the states that were stable in r²SCAN or might become so, with any other spin that lay lowest in PBEsol but that neither of the two could hold, and the hybrid hasn't tested any other charge. The valence-band top is the perfect cell's highest level, moved by r²SCAN's step from its k-point to the true top, and the gap of 3.6 eV is DD-RSH-CAM's by our DFT code. These values leave out spin–orbit coupling, which narrows the ground state's gap by 0.05 eV. DD-RSH-CAM's share of exact exchange falls from 100% at short range to 17% at long range, which is the inverse of the crystal's electronic permittivity, and is half way between at 0.4 Å. Where a band edge is made of d levels whose shell isn't full, DD-RSH-CAM's gap can be far too wide: by 1 to 3 eV in the monoxides from MnO to NiO (Liu et al., 2020, J. Phys.: Condens. Matter 32, 015502). In our tests it is 0.7 eV too wide in TiO₂, whose shell is empty, and in LiCoO₂, whose cobalt has no moment, it is 6.5 eV where HSE06 gives 4.2. In our tests DD-RSH-CAM gives Cu₂O its measured gap, but makes those of CuCl, CuBr and CuI 0.5 to 0.8 eV too wide.", "As the Fermi level rises through the gap, the defect's charge goes from +1 to 0, then −1. (+1/0) lies 1.94 eV above the valence-band top and 1.66 eV below the conduction-band bottom. (0/−1) lies 2.97 eV above the valence-band top and 0.63 eV below the conduction-band bottom.", "Counting from the valence-band top, the study from r²SCAN's energies, in HSE06's gap of 2.9 eV, has (+1/0) at 1.82 eV; (0/−1) at 2.66 eV. That puts (+1/0) 1.10 eV and (0/−1) 0.26 eV below HSE06's conduction-band bottom.", "At a charge of +1, it has 4 S at 2.26 Å and 6 Cu at 2.72 Å, where Ta had 4 S at 2.31 Å and 6 Cu at 2.75 Å. At a charge of 0, with one unpaired electron and 75% of the atoms' spin on one W, it has 4 S at 2.28 Å and 6 Cu at 2.73 Å, where Ta had 4 S at 2.31 Å and 6 Cu at 2.75 Å. At a charge of −1, with two unpaired electrons and 78% of the atoms' spin on one W, it has 4 S at 2.32 Å and 6 Cu at 2.73 to 2.76 Å, where Ta had 4 S at 2.31 Å and 6 Cu at 2.75 Å."]}, "run_times": {"this_property": ["Our DFT code, r²SCAN DFPT permittivity and Born charges with their ground state (8 atoms, 5×5×5 k-mesh, further k-points of its own for the field's response): 19 s on 4 vCPUs (AMD EPYC).", "Our DFT code, RPA@r²SCAN dielectric matrix at one q-point with its ground state (8 atoms, 4 k-points, 692 empty bands, 150 eV screening cutoff): 10 s on 16 vCPUs (Intel Xeon).", "Our DFT code, DD-RSH-CAM single point (8 atoms, 54 k-points): 10 s on 16 vCPUs (AMD EPYC 9R45).", "Our DFT code, DD-RSH-CAM's screened stand-in single point with band energies (8 atoms, 54 k-points, bands at 4 k-points): 57 s on 16 vCPUs (Intel Xeon).", "Our DFT code, r²SCAN single point (8 atoms, 54 k-points): 5 s on 4 vCPUs (AMD EPYC 9R45).", "Our DFT code, HSE06 single point with band energies (8 atoms, 54 k-points, bands at 4 k-points): 18 s on 16 vCPUs (AMD EPYC).", "Our DFT code, r²SCAN single point with band energies (8 atoms, 108 k-points, bands at 4 k-points): 3 s on 4 vCPUs (AMD EPYC).", "Our DFT code, r²SCAN DFPT Γ-point phonons, permittivity and Born charges with their ground state (8 atoms, 5×5×5 k-mesh, further k-points of its own for the field's response): 19 s on 16 vCPUs (AMD EPYC).", "pydefect, finite-size charge corrections, 13 runs: 2 to 3 s each on 4 vCPUs, summing to 27 s.", "Its runs, timed or not, include those on the perfect crystal, and the semilocal search for the defect's structures."]}}